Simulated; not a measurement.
{"formula": "K2ThSeS2", "space_group": "C2/m", "property": "spin–orbit splittings at the band edges", "method": {"name": "r²SCAN with spin–orbit coupling", "program": "dft", "known_error": "In our tests on 11 semiconductors with no atom heavier than tellurium, r²SCAN's split-off energies were typically 5% under the measured ones (in Carrier and Wei, arXiv:cond-mat/0403409), while its gaps are usually too narrow, and its spin splittings have had only one test against measurement (Sakano et al., arXiv:1205.3005)."}, "notes": ["The bands, and so the gap, were made self-consistent with spin–orbit coupling, with no atom moved.", "The crystal has an inversion, which with time reversal keeps every level twofold, so no band's spins are split.", "Coordinates of k are in the reciprocal axes of the conventional cell.", "The remaining notes are on the crystal's structure and ground state.", "The gap in r²SCAN+rVV10 is typically 20 to 30% too narrow, by our tests."], "structure": {"cell": {"a": 7.461, "b": 12.997, "c": 7.827, "beta": 109.2}, "sites": [["K", "2a", 0, 0, 0], ["K", "2d", 0, 0.5, 0.5], ["K", "4g", 0, 0.3378, 0], ["Th", "4h", 0, 0.1721, 0.5], ["Se", "4i", 0.2124, 0, 0.7196], ["S", "8j", 0.2424, 0.1845, 0.291]], "relaxed_in": "r²SCAN+rVV10", "starting_structure": "a calculated one, made by putting other elements into a structure from the Materials Project or the Crystallography Open Database and relaxing it with the learned potential PET-OMat"}, "values": {"r²SCAN_gap_without_the_coupling_eV": 3.18, "r²SCAN_gap_with_the_coupling_eV": 3.12, "valence_top_at": "Γ", "conduction_bottom_at": "zone-boundary point k = (0, 1, 0)", "valence_spin_splitting_meV": 0, "valence_spin_splitting_coefficient_α_eV_Å": 0, "conduction_spin_splitting_meV": 0, "conduction_spin_splitting_coefficient_α_eV_Å": 0}, "ground_state": {"method": "r²SCAN+rVV10", "program": "dft", "energy_above_hull_meV_per_atom": 6, "magnetic_order": "none"}, "notes_on_the_results": {"notes": ["Without the coupling, neither edge is a threefold level that lies clear of the other bands, so no split-off energy is given."]}, "run_times": {"this_property": ["r²SCAN single point, 2 runs (12 atoms): 9 s (3×3×3 k-mesh) and 28 s (108 k-points) on 4 vCPUs (Intel Xeon).", "r²SCAN single point with band energies (12 atoms, 3×3×3 k-mesh, bands at 69 k-points): 14 s on 16 vCPUs (Intel Xeon).", "r²SCAN single point with band energies (12 atoms, 3×3×3 k-mesh, bands at 10 k-points): 16 s on 4 vCPUs (Intel Xeon).", "r²SCAN+SOC single point with band energies (12 atoms, 3×3×3 k-mesh, with a search for the band edges over many further k-points): 18 s on 16 vCPUs (Intel Xeon).", "Together these used 12 vCPU-minutes."]}}